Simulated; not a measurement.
{"formula": "CsAuI4O12", "space_group": "P-1", "property": "band gap", "method": {"name": "HSE06, without phonons or spin–orbit coupling, but for the values that name the coupling", "program": "dft", "known_error": "In our tests on 150 semiconductors to which it gave 1 to 4 eV, HSE06 missed the measured gap by 0.3 eV on average, and was up to about 1 eV too narrow in ionic ones."}, "notes": ["HSE06's band edges were sought on its k-mesh, at points where the ground state's bands lie at or near their edges, and where its own levels pointed to a narrower gap. So a place that symmetry doesn't fix is usually taken from those bands, and is only rough.", "The change that spin–orbit coupling makes to the gap is from HSE06 made self-consistent with it.", "In our tests on 16 gaps under 4 eV, HSE06 with the coupling was 0.2 eV narrower than measured on average, and it can be 1 eV narrower in an ionic crystal.", "Coordinates of k are in the reciprocal axes of the conventional cell."], "structure": {"cell": {"a": 7.753, "b": 7.965, "c": 10.977, "alpha": 75.13, "beta": 72.15, "gamma": 84.69}, "sites": [["Cs", "2i", 0.0529, 0.1813, 0.1428], ["Au", "2i", 0.4301, 0.9513, 0.7886], ["I", "2i", 0.2426, 0.3471, 0.7488], ["I", "2i", 0.2314, 0.7932, 0.4667], ["I", "2i", 0.2857, 0.287, 0.4145], ["I", "2i", 0.3374, 0.661, 0.1008], ["O", "2i", 0.047, 0.4127, 0.8631], ["O", "2i", 0.0581, 0.3125, 0.3991], ["O", "2i", 0.1368, 0.3215, 0.6276], ["O", "2i", 0.1782, 0.9815, 0.5342], ["O", "2i", 0.2222, 0.1097, 0.845], ["O", "2i", 0.3008, 0.7591, 0.9342], ["O", "2i", 0.2933, 0.8493, 0.1666], ["O", "2i", 0.3086, 0.6532, 0.5971], ["O", "2i", 0.3444, 0.5143, 0.3404], ["O", "2i", 0.3632, 0.2126, 0.2526], ["O", "2i", 0.4194, 0.3533, 0.9442], ["O", "2i", 0.4817, 0.8569, 0.3724]], "relaxed_in": "r²SCAN", "starting_structure": "a measured one from the Crystallography Open Database"}, "values": {"band_gap_eV": 3.42, "gap_type": "indirect", "valence_top_at": "zone-boundary point k = (0.5, 0, 0.5)", "conduction_bottom_at": "zone-boundary point k = (0, 0.5, 0.5)", "least_direct_gap_eV": 3.48, "least_direct_gap_at": "near k = (0.41, −0.42, 0.18)", "band_gap_with_spin_orbit_eV": 3.47, "least_direct_gap_with_spin_orbit_eV": 3.52}, "measured": ["Measured on CsAu(IO3)4 (C2): band gap 2.6 eV."], "ground_state": {"method": "r²SCAN", "program": "dft", "energy_above_hull_meV_per_atom": 0, "band_gap_eV": 2.37, "band_gap_with_spin_orbit_eV": 2.38, "magnetic_order": "none"}, "run_times": {"this_property": ["HSE06 single point with band energies (36 atoms, 18 k-points, bands at 9 k-points): 62 s on 32 vCPUs (AMD EPYC).", "HSE06 single point with band energies (36 atoms, 8 k-points, bands at 4 k-points): 48 s on 16 vCPUs (AMD EPYC).", "HSE06+SOC single point with band energies (36 atoms, 8 k-points, bands at 4 k-points): 4.1 min on 32 vCPUs (AMD EPYC).", "Together these used 3.0 vCPU-hours."]}}